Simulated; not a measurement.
{"formula": "InSb3(PO4)6", "space_group": "Pc", "property": "refractive index and optical absorption", "method": {"name": "r²SCAN by independent particles, moved to HSE06's gap, without excitons, local fields, phonons or spin–orbit coupling", "program": "dft", "known_error": "In our tests on 54 crystals with direct gaps over 1.2 eV, it missed the refractive index measured below the gap by 3% on average, while Abbe numbers were about a quarter too high, and absorption near the edge was often only half the measured."}, "notes": ["If p, d or f levels of Sb form a band edge, spin–orbit coupling mixes them, which can brighten a weak or forbidden transition, though not one that parity forbids.", "The remaining notes are on the crystal's structure and ground state.", "The gap in r²SCAN is typically 20 to 30% too narrow, by our tests."], "values": {"refractive_index_at_long_wavelengths": 1.66, "electronic_permittivity": 2.76, "refractive_index_at_589_nm": 1.68, "birefringence_at_long_wavelengths": 0.006, "birefringence_at_589_nm": 0.007, "abbe_number": 58, "onset_of_direct_absorption_at_1_per_μm_eV": 5.52, "onset_above_band_gap_eV": 0.61, "onset_of_direct_absorption_at_10_per_μm_eV": 6.18, "direct_absorption_at_589_nm_per_μm": 0, "efficiency_of_an_ideal_solar_cell_0.5_μm_thick_by_direct_absorption_percent": 0.0}, "structure": {"cell": {"a": 8.405, "b": 8.674, "c": 14.408, "beta": 124.67}, "sites": [["In", "2a", 0.0014, 0.2202, 0.002], ["Sb", "2a", 0.2385, 0.2186, 0.7387], ["Sb", "2a", 0.5085, 0.2818, 0.508], ["Sb", "2a", 0.7396, 0.2828, 0.2377], ["P", "2a", 0.1118, 0.1379, 0.4687], ["P", "2a", 0.3479, 0.3694, 0.9783], ["P", "2a", 0.4131, 0.1315, 0.2694], ["P", "2a", 0.6177, 0.3751, 0.7652], ["P", "2a", 0.8308, 0.0051, 0.6206], ["P", "2a", 0.9124, 0.4976, 0.6313], ["O", "2a", 0.0657, 0.0287, 0.9407], ["O", "2a", 0.1119, 0.4203, 0.6843], ["O", "2a", 0.2003, 0.1729, 0.5938], ["O", "2a", 0.2102, 0.3775, 0.0125], ["O", "2a", 0.2166, 0.1871, 0.1781], ["O", "2a", 0.2598, 0.1823, 0.4416], ["O", "2a", 0.2763, 0.2496, 0.8834], ["O", "2a", 0.3728, 0.4755, 0.434], ["O", "2a", 0.405, 0.0359, 0.8041], ["O", "2a", 0.4777, 0.3324, 0.7977], ["O", "2a", 0.5083, 0.2313, 0.377], ["O", "2a", 0.5086, 0.3511, 0.6367], ["O", "2a", 0.5538, 0.3164, 0.0754], ["O", "2a", 0.56, 0.1333, 0.236], ["O", "2a", 0.6383, 0.0869, 0.5834], ["O", "2a", 0.643, 0.4477, 0.2853], ["O", "2a", 0.7635, 0.3666, 0.5727], ["O", "2a", 0.8018, 0.2855, 0.8302], ["O", "2a", 0.8277, 0.054, 0.0224], ["O", "2a", 0.8609, 0.121, 0.2054], ["O", "2a", 0.8747, 0.3844, 0.0461], ["O", "2a", 0.909, 0.4365, 0.2308], ["O", "2a", 0.9352, 0.2474, 0.3994], ["O", "2a", 0.9997, 0.1179, 0.6959]], "relaxed_in": "r²SCAN", "starting_structure": "a calculated one from the Materials Project"}, "ground_state": {"method": "r²SCAN", "program": "dft", "energy_above_hull_meV_per_atom": 0, "magnetic_order": "none"}, "notes_on_the_results": {"notes": ["Every transition is moved up by 1.16 eV, which makes the least direct gap 4.91 eV, as in HSE06. That is also its band gap.", "The transition across r²SCAN's least direct gap, at Γ, is forbidden or nearly so: its Kane energy 2|p|²/m is under 0.01 eV. The first transition at that point whose mean Kane energy is 1 eV or more lies 1.73 eV higher.", "Direct absorption that is under 1 per μm, but can still matter in a thick piece, begins at the least direct gap of 4.91 eV.", "The polarisations' onsets lie close together: their spread, from where one reaches 1 per μm to where all do, is 0.06 eV.", "Up to 12 eV, the mean ε₂, smoothed by 0.1 eV, has peaks of 1.3 at 7.2 eV and 3.5 at 11.6 eV.", "The onsets share the error of HSE06's gap. In our tests on crystals other than halides to which it gave 4 to 6 eV, HSE06 missed 14 measured band gaps by 0.4 eV on average, nearly always too narrow, and 28 edges of absorption by as much, either way."]}, "run_times": {"this_property": ["HSE06 single point with band energies (68 atoms, 8 k-points, bands at 5 k-points): 69 s on 32 vCPUs (AMD EPYC).", "r²SCAN single point with independent-particle optics (68 atoms, 24 k-points, 12-point k-mesh for the optics, 422 bands, k·p interpolation between the k-points): 90 s on 16 vCPUs (AMD EPYC).", "r²SCAN single point with independent-particle optics (68 atoms, 24 k-points, 1 k-point for the optics, 112 empty bands): 67 s on 16 vCPUs (AMD EPYC).", "Together these used 79 vCPU-minutes."]}}